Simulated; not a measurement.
{"material": "amorphous As₂₉Ge₁₀In₉Se₅₂", "nominal_atomic_percent": {"As": 29.0, "Ge": 10.0, "In": 9.0, "Se": 52.0}, "how_its_cells_were_made": "A learned potential (a NEP) cooled 6 melts of about 100 atoms (starting temperature 1200 K) at 0.7 K/ps, under 0.3 GPa, and another, PET-MAD, annealed them. VASP, in r²SCAN+rVV10 without spin, then relaxed each glass's atoms and volume at 0 K. The melts were cooled under a load, which was chosen to bring six trial glasses near their measured densities. So fast a quench leaves more disorder than a real glass has, and the composition may really crystallise or unmix.", "cells": 6, "density": {"method": "The volume that VASP's r²SCAN+rVV10 gave after the learned potential's quench.", "known_error": "It was about 4% under the measured density in 32 chalcogenide glasses and films.", "g_per_cm3": 4.68}, "thermal_conductivity": {"method": "Calculated by the harmonic theory of Allen and Feldman, in r²SCAN+rVV10 without spin, by our plane-wave PAW DFT code. That relaxed each cell's atoms again at its volume, to 0.003 eV/Å, and found its force constants by perturbation theory, at 300 eV and Γ. They were interpolated to 4×4×4 wavevectors, with the long-ranged forces of the Born charges. Those forces are left out in cell 1, where the filled and empty levels at that k-point, which may be a defect's, lie within 0.5 eV, and the levels there are smeared by 0.05 eV. A mode's diffusivity sums its couplings to the others by the heat flux, and we gave that sum's delta function a Gaussian's standard deviation of 0.4 to 0.42 meV, which is four spacings of the lower half of the modes. The modes have Bose–Einstein statistics, and the structure is frozen at every temperature. Anharmonicity, the long free paths of sound waves, any electrons' heat and a film's interfaces are left out.", "known_error": "It usually reads low, and it failed its check on changes. For about 35 chalcogenide glasses and films at room temperature, it gave a median of about 0.75 of the measured value, and 0.6 to 1.15 for eight in ten. Most bulk selenides read about 0.7, as did Ge₂Sb₂Te₅, the best-measured film, while one laboratory's films and two Te-rich glasses mostly read high. It followed the changes among bulk Ge–Ga–Se glasses, but among like tellurides it did worse than assuming none. Other temperatures are unchecked, and many such glasses soften or crystallise below 600 K.", "numerical_tests": "In tests on about ten chalcogenide cells, another k-point moved the value at 300 K by up to 4%, and the recommended 500 eV by about 1% at most. Leaving out the Born charges' forces lowered it by 2 to 6%. VASP's force constants, with our own sum, gave 7% more in one cell. Twice the atoms moved GeSe₂'s by −1 ± 3%.", "cautions": ["Some of these results are doubtful; see the notes after them."], "at_300_k_w_per_m_k": 0.154, "its_standard_error_over_the_cells": 0.004, "by_cell_at_300_k_w_per_m_k": {"1": 0.14, "2": 0.153, "3": 0.155, "4": 0.154, "5": 0.151, "6": 0.173}, "thermal_diffusivity_at_300_k_mm2_per_s": 0.112, "by_temperature_w_per_m_k": {"100 K": 0.139, "150 K": 0.148, "200 K": 0.152, "250 K": 0.153, "300 K": 0.154, "400 K": 0.156, "500 K": 0.156, "600 K": 0.156}, "notes_on_the_results": {"cautions": ["In cell 3, some interpolated modes away from Γ are imaginary, and are left out."]}}, "minimum_thermal_conductivity": {"method": "Cahill and Pohl's formula, for comparison, with the speeds of sound from Voigt's averages of VASP's r²SCAN+rVV10 elastic constants. For those a learned potential proposed how the ions follow a strain.", "known_error": "It reads high. For about 35 chalcogenides, the value at 300 K was a median 1.3 times the measured one, and 1.1 to 2.1 for eight in ten. Such cells' Young's moduli average about 14% under the measured ones, so the speeds are probably a little low.", "longitudinal_and_transverse_speeds_km_per_s": [2.48, 1.34], "at_300_k_w_per_m_k": 0.3, "at_high_temperature_w_per_m_k": 0.31}, "thermodynamics": {"method": "Our harmonic sums over the same r²SCAN+rVV10 modes of our DFT code, at constant volume.", "known_error": "They weren't checked against measurements. They leave out anharmonicity, expansion, the glass transition and the configurational entropy.", "heat_capacity_j_per_g_k": {"100 K": 0.216, "150 K": 0.258, "200 K": 0.278, "250 K": 0.288, "300 K": 0.295, "400 K": 0.301, "500 K": 0.304, "600 K": 0.306}, "vibrational_entropy_at_300_k_j_per_k_and_mole_of_atoms": 40.8, "zero_point_energy_mev_per_atom": 26.5}, "vibrations": {"method": "Our sums over the same harmonic r²SCAN+rVV10 modes and Allen–Feldman diffusivities of our DFT code, with the cells pooled. A participation ratio is 1 where all atoms share a mode's energy equally.", "known_error": "They weren't checked against measurements. In four cells of various glasses, VASP's wavenumbers agreed within about 5 cm⁻¹ (root mean square). So small a cell describes the lowest band poorly, and overstates a localised mode's participation ratio.", "columns": ["per cent of the modes", "their mean diffusivity in mm²/s", "per cent of the conductivity at 300 K", "their mean participation ratio at Γ", "per cent of the infrared intensity at Γ, by the Born charges of cells 2, 3, 4, 5 and 6"], "by_wavenumber_per_cm": {"0 to 20": [2.1, 0.492, 9.9, 0.33, 0.2], "20 to 40": [8.0, 0.296, 22.2, 0.43, 1.3], "40 to 60": [10.6, 0.213, 21.0, 0.46, 2.9], "60 to 80": [10.6, 0.167, 16.4, 0.46, 3.3], "80 to 100": [9.7, 0.123, 11.0, 0.42, 3.9], "100 to 120": [7.6, 0.087, 6.1, 0.37, 3.8], "120 to 140": [5.8, 0.064, 3.4, 0.28, 3.7], "140 to 160": [3.8, 0.031, 1.0, 0.15, 6.3], "160 to 180": [3.9, 0.032, 1.1, 0.13, 9.2], "180 to 200": [5.2, 0.027, 1.2, 0.13, 10.2], "200 to 220": [6.4, 0.027, 1.5, 0.14, 12.5], "220 to 240": [7.7, 0.029, 1.9, 0.16, 14.4], "240 to 260": [8.5, 0.027, 1.9, 0.16, 12.2], "260 to 280": [5.8, 0.018, 0.9, 0.1, 7.2], "280 to 300": [3.0, 0.012, 0.3, 0.06, 5.5], "300 to 320": [1.3, 0.006, 0.1, 0.04, 3.2]}}, "dielectric_response": {"method": "Perturbation theory in r²SCAN+rVV10 by our DFT code, on one shifted k-point, with the ions' part from the harmonic modes at Γ. One soft mode can dominate that part in a cell, so these are medians over cells 2, 3, 4, 5 and 6.", "known_error": "These weren't checked against measurements, and defect levels in a quenched cell's gap can inflate them. In 99 chalcogenide cells the electronic constant was a median 6% above that of a method in VASP, and the static one 9%. In cell 5, the program warned that the k-points may be too few for this response.", "electronic_dielectric_constant": 8.86, "static_dielectric_constant": 15.7, "mean_born_charges_e": {"As": 1.01, "Ge": 2.37, "In": 3.02, "Se": -1.55}}, "run_times": ["r²SCAN+rVV10 relaxation, perturbation theory and Allen–Feldman sums in our DFT code (100 atoms): 855 s on 16 vCPUs (AMD EPYC).", "r²SCAN+rVV10 relaxation, perturbation theory with a field and Allen–Feldman sums in our DFT code, 5 runs (100 atoms): 927 to 1,164 s each on 16 vCPUs (AMD EPYC)."]}